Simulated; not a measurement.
{"formula": "Ac2AuO2", "space_group": "I4/mmm", "property": "Bader charges", "method": {"name": "r²SCAN, with Bader's analysis of the density", "program": "our DFT code", "known_error": "In our tests on over 100 crystals, our DFT code's and VASP's mean charges of an element differed by 0.01 e in the median, and by about 0.3 e at most, in perchlorates, where our DFT code's match a calculation with all the electrons."}, "notes": ["A Bader charge is not an oxidation state: in a salt it's usually smaller, and in an alloy it also counts how the atoms share the space.", "Our own script averages the atoms' charges, and gives any maximum of the density on a bond between two like atoms of a non-metal or metalloid to those atoms.", "Electrons between the atoms, as in an electride, count as an atom's unless the density has a maximum there.", "The values leave out spin–orbit coupling."], "structure": {"cell": {"a": 4.198, "c": 13.362}, "sites": [["Au", "2a", 0, 0, 0], ["Ac", "4e", 0, 0, 0.3467], ["O", "4d", 0, 0.5, 0.25]], "relaxed_in": "r²SCAN", "starting_structure": "a calculated one from the Alexandria database"}, "values": {"mean_charges_e": {"Au": -1.31, "Ac": 2.1, "O": -1.44}, "mean_basin_volumes_Å3": {"Au": 40.2, "Ac": 24.1, "O": 14.7}}, "ground_state": {"method": "r²SCAN", "program": "our DFT code", "energy_above_hull_meV_per_atom": 0, "magnetic_order": "none"}, "run_times": {"this_property": ["Our DFT code, r²SCAN single point with Bader charges (5 atoms, 800 k-points): 20 s on 4 vCPUs (Intel Xeon 6975P-C)."]}}